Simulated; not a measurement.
{"material": "amorphous SiO₂/largely crystalline HfO₂ with an oxide layer of 75% Ce and 25% Eu", "family": "dipole layers between amorphous silica and largely crystalline hafnia", "design": {"dopant": "Eu", "codopant": "Ce", "share": 75}, "added_cations_1e14_per_cm2": {"Ce": 5.44, "Eu": 1.81}, "method": "Learned potentials made this structure. NEP89 quenched the two films, and PET-MAD relaxed them, and then, with every mass set to 25 u, melted the middle of the stack at 5000 K, held it at 3200 K for 4.5 ps, cooled it to 1400 K in 9 ps and then to 100 K, and relaxed it. r²SCAN in VASP at 420 eV (PAW, Γ point, dipole correction) then relaxed it for up to 12 steps, towards 0.12 eV/Å. Atoms tagged 0 stayed where the potentials put them, and those tagged 2 moved as one body. A threshold shift is the vacuum step of a blank, which is the same stack with a layer of HfO₂, less this stack's. The learned potential is poor for open 4f shells, so it melted Y in place of Eu, and only the DFT relaxation tells the two apart. There Eu is trivalent, with its 4f electrons held in the core, so their levels are left out of the gap. Our DFT code has no PAW file of Eu, Gd or Yb with 4f in the core, so VASP calculated these cells. The undoped ones are our DFT code's.", "check_against_measurements": "This method missed its check: for six elements, differences between mean shifts were 0.32 V off, where 0.25 was allowed and predicting no change gives 0.44. That supports a large change's direction, and not its size. The other quantities are unchecked. No measured shift was compared for Ce. No measured shift was compared for Eu.", "limits": "There is no silicon channel, gate metal or fixed charge, and the layer was put at the interface by hand. The potentials have no explicit long-range electrostatics. PET-MAD's energies favour large dipoles more than r²SCAN's do, so it probably exaggerates differences between layers. The slab's free faces can set its gap. The melt's height is fixed by an assumed volume for each oxide, which the added thickness mostly repeats.", "note": "This is one small glass. Its step scatters from glass to glass by 0.6 to 1.2 V, depending on the layer, so only the mean of many is a prediction. A state's shares are of its weight inside VASP's PAW spheres, and another division would give other shares.", "zero_of_the_shifts": "The blank only adds HfO₂ to HfO₂, which should shift nothing, yet its vacuum step lies 0.26 ± 0.05 V from that of the stack with no layer, for an unknown cause. So the zero of these shifts is unsure by about that much, and those from the blank were mostly more negative than the measured ones.", "threshold_shift_of_all_cells_V": {"mean": -0.483, "standard_error": 0.062, "cells": 123, "mean_from_the_stack_with_no_layer": -0.203}, "r2SCAN": {"vacuum_step_hafnia_less_silica_eV": -1.355, "slab_gap_eV": 1.02, "highest_filled_state_shares": {"Si": 0.0, "O": 0.95, "Hf": 0.05, "Ce": 0.0, "Eu": 0.0}, "lowest_empty_state_shares": {"Si": 0.0, "O": 0.02, "Hf": 0.0, "Ce": 0.98, "Eu": 0.0}, "threshold_shift_V": -0.577, "largest_force_left_eV_per_angstrom": 0.325, "dopants": {"Ce": {"effective_coordination_number": 4.73, "oxygen_bond_angstrom": 2.239, "share_of_its_oxygens_on_Si": 0.5, "share_of_its_oxygens_on_Hf": 0.38}, "Eu": {"effective_coordination_number": 4.6, "oxygen_bond_angstrom": 2.293, "share_of_its_oxygens_on_Si": 0.36, "share_of_its_oxygens_on_Hf": 0.64}}, "Si_O_Si_bridges": 41, "oxygens_on_one_Si": 14, "O_O_bonds": 0}, "structure_from_the_learned_potentials": {"cell_angstrom": [10.5, 10.5, 30.0], "elements": "Si O O O O Si Si O O O Si O Si O O Si Si O Si Si O O O O O O O Si O O Si O O O O O O O Si O Si Si O O Si O Si O O O O Si O O O O Si O O O Si O O Si O O Si O O Si Si Si O Hf Hf O O O O O O O O Hf O Hf O O O O O Hf O Hf O Hf O O O O O Hf Hf O O Hf Hf O O O O O Hf Hf O O O O Hf Hf O O O O Hf Hf O O O O Hf Hf O O Hf Hf O Hf Hf O O O Hf O Ce Ce Ce Ce O O O O O Eu O O Ce O O Eu O O Ce O O O O", "tags": "00000101101101110010101010110010110000110110010101101101111000011010010022122212111111222121212112212111221211122211112212211211122222211221221111111111111111111111111", "positions_angstrom": [[2.89, 8.423, 6.023], [7.888, 6.806, 6.371], [8.286, 2.009, 7.349], [9.665, 8.575, 5.875], [4.387, 8.602, 5.447], [1.992, 1.434, 15.76], [6.776, 9.222, 8.904], [4.296, 3.905, 9.675], [0.68, 3.912, 13.06], [8.072, 8.752, 8.04], [6.772, 0.778, 14.326], [0.146, 4.648, 10.471], [1.938, 3.24, 7.09], [6.744, 10.448, 9.956], [6.942, 4.239, 13.331], [9.39, 5.652, 10.141], [1.843, 8.073, 8.564], [3.144, 2.26, 6.61], [7.526, 5.488, 12.467], [1.388, 6.0, 6.564], [5.71, 2.259, 10.916], [4.971, 0.527, 5.857], [7.966, 1.431, 15.189], [1.742, 9.541, 5.665], [8.238, 5.002, 11.089], [8.966, 5.626, 8.559], [2.764, 5.688, 10.51], [2.023, 3.845, 14.006], [0.643, 9.047, 8.023], [0.4, 2.81, 6.785], [10.236, 0.787, 10.455], [2.182, 4.626, 6.327], [4.243, 7.772, 11.489], [7.103, 0.753, 12.712], [7.006, 9.18, 5.612], [5.868, 2.868, 6.302], [1.496, 6.551, 8.096], [10.315, 5.756, 6.267], [2.765, 7.152, 11.222], [6.299, 7.885, 9.738], [8.16, 8.385, 6.446], [7.345, 10.273, 11.472], [2.384, 2.299, 14.415], [10.125, 0.452, 6.395], [8.85, 5.644, 6.936], [0.826, 10.264, 11.014], [0.329, 9.528, 6.485], [2.119, 8.162, 10.108], [4.987, 1.571, 8.361], [10.164, 2.176, 11.295], [1.76, 7.333, 12.467], [9.874, 1.693, 7.367], [8.734, 8.543, 16.901], [6.395, 9.857, 15.019], [2.157, 7.042, 5.587], [6.167, 6.242, 11.923], [5.844, 7.679, 11.278], [2.165, 3.186, 11.128], [8.616, 5.455, 16.029], [5.635, 9.435, 7.777], [4.702, 1.822, 6.768], [6.578, 3.609, 8.663], [3.113, 8.473, 7.64], [0.59, 3.473, 11.506], [8.928, 10.359, 11.048], [1.97, 3.516, 8.674], [2.742, 4.16, 9.952], [10.328, 1.296, 8.851], [8.047, 4.34, 6.471], [5.42, 2.759, 9.424], [7.188, 3.207, 7.193], [5.518, 9.542, 6.164], [3.528, 2.144, 22.725], [0.027, 0.673, 24.118], [1.848, 7.474, 18.921], [7.024, 2.143, 22.73], [5.273, 4.631, 24.495], [5.279, 7.072, 24.546], [5.199, 8.751, 20.844], [5.28, 9.88, 24.491], [8.938, 2.742, 17.171], [6.761, 8.837, 12.031], [8.8, 8.79, 20.821], [3.512, 10.123, 20.423], [1.747, 0.79, 20.548], [10.43, 5.002, 20.431], [0.025, 4.671, 22.538], [0.022, 7.394, 22.733], [0.033, 9.922, 22.534], [5.351, 4.655, 16.187], [1.78, 9.877, 24.489], [5.33, 7.55, 19.122], [3.525, 4.672, 22.539], [3.566, 4.917, 20.426], [0.026, 2.146, 22.732], [7.008, 5.01, 20.394], [1.819, 8.773, 20.88], [3.526, 7.392, 22.735], [8.774, 4.631, 24.494], [6.988, 3.628, 18.861], [7.03, 7.39, 22.727], [1.837, 2.243, 19.118], [8.683, 7.619, 19.079], [5.286, 6.071, 20.682], [1.78, 1.819, 24.541], [3.528, 0.673, 24.116], [5.344, 2.216, 19.17], [8.772, 7.075, 24.553], [5.572, 1.904, 14.383], [8.725, 6.149, 20.709], [8.775, 3.587, 20.847], [3.532, 9.917, 22.534], [7.026, 5.924, 24.122], [8.774, 3.261, 23.02], [3.559, 3.605, 18.839], [7.189, 1.089, 18.91], [3.735, 6.228, 18.74], [10.429, 0.964, 18.682], [7.025, 0.675, 24.121], [8.775, 8.511, 23.018], [3.108, 0.261, 15.948], [1.773, 4.627, 24.494], [8.78, 9.884, 24.486], [8.89, 0.82, 20.716], [8.815, 2.314, 19.233], [1.775, 8.508, 23.018], [0.114, 8.636, 18.92], [5.32, 0.78, 20.638], [1.942, 2.513, 17.024], [5.274, 1.824, 24.548], [5.275, 3.263, 23.02], [5.279, 8.509, 23.019], [1.77, 7.069, 24.547], [7.026, 9.92, 22.537], [0.021, 5.923, 24.123], [7.105, 10.235, 20.466], [1.878, 3.51, 20.855], [1.777, 3.261, 23.018], [3.523, 5.922, 24.125], [5.25, 3.537, 20.851], [8.774, 1.824, 24.547], [7.027, 4.668, 22.539], [0.068, 10.097, 20.381], [0.577, 0.721, 15.568], [6.937, 3.448, 16.241], [4.862, 10.133, 16.847], [5.098, 3.221, 12.758], [10.451, 8.514, 12.136], [8.408, 6.527, 13.318], [1.684, 4.665, 15.347], [3.41, 4.385, 13.338], [5.522, 1.898, 17.137], [3.597, 1.013, 18.842], [3.329, 4.859, 16.948], [1.711, 6.053, 20.36], [0.151, 3.585, 18.972], [8.033, 7.764, 15.136], [9.731, 7.159, 10.628], [3.451, 8.826, 18.82], [9.363, 0.415, 16.59], [5.279, 8.162, 17.063], [9.434, 8.901, 14.035], [10.361, 4.806, 16.845], [6.99, 8.914, 18.981], [7.009, 6.387, 18.808], [1.625, 6.333, 17.289], [9.975, 6.048, 18.627]]}, "structure_after_r2SCAN": {"cell_angstrom": [10.5, 10.5, 30.0], "elements": "Si O O O O Si Si O O O Si O Si O O Si Si O Si Si O O O O O O O Si O O Si O O O O O O O Si O Si Si O O Si O Si O O O O Si O O O O Si O O O Si O O Si O O Si O O Si Si Si O Hf Hf O O O O O O O O Hf O Hf O O O O O Hf O Hf O Hf O O O O O Hf Hf O O Hf Hf O O O O O Hf Hf O O O O Hf Hf O O O O Hf Hf O O O O Hf Hf O O Hf Hf O Hf Hf O O O Hf O Ce Ce Ce Ce O O O O O Eu O O Ce O O Eu O O Ce O O O O", "tags": "00000101101101110010101010110010110000110110010101101101111000011010010022122212111111222121212112212111221211122211112212211211122222211221221111111111111111111111111", "positions_angstrom": [[2.89, 8.423, 6.023], [7.888, 6.806, 6.371], [8.286, 2.009, 7.349], [9.665, 8.575, 5.875], [4.387, 8.602, 5.447], [2.683, 1.909, 15.445], [6.776, 9.222, 8.904], [4.319, 3.931, 9.615], [0.868, 4.031, 13.022], [8.072, 8.752, 8.04], [7.301, 1.206, 14.072], [0.153, 4.638, 10.461], [1.938, 3.24, 7.09], [6.813, 10.516, 9.878], [7.327, 4.508, 13.404], [9.481, 5.729, 10.094], [1.843, 8.073, 8.564], [3.144, 2.26, 6.61], [7.736, 5.796, 12.498], [1.388, 6.0, 6.564], [5.707, 2.376, 10.962], [4.971, 0.527, 5.857], [8.535, 1.936, 14.802], [1.742, 9.541, 5.665], [8.287, 5.248, 11.084], [8.966, 5.626, 8.559], [2.787, 5.724, 10.41], [2.353, 4.266, 13.701], [0.643, 9.047, 8.023], [0.4, 2.81, 6.785], [10.318, 0.805, 10.434], [2.182, 4.626, 6.327], [4.272, 7.812, 11.472], [7.479, 0.988, 12.479], [7.006, 9.18, 5.612], [5.868, 2.868, 6.302], [1.496, 6.551, 8.096], [10.315, 5.756, 6.267], [2.811, 7.145, 11.196], [6.348, 7.921, 9.798], [8.16, 8.385, 6.446], [7.472, 10.359, 11.36], [3.082, 2.82, 14.103], [10.125, 0.452, 6.395], [8.85, 5.644, 6.936], [0.958, 10.341, 10.994], [0.329, 9.528, 6.485], [2.132, 8.171, 10.112], [4.987, 1.571, 8.361], [10.24, 2.177, 11.331], [1.829, 7.295, 12.463], [9.874, 1.693, 7.367], [9.338, 8.944, 16.73], [7.015, 10.332, 14.897], [2.157, 7.042, 5.587], [6.259, 6.418, 12.084], [5.876, 7.8, 11.34], [2.226, 3.206, 11.099], [9.041, 5.903, 15.803], [5.635, 9.435, 7.777], [4.702, 1.822, 6.768], [6.578, 3.609, 8.663], [3.113, 8.473, 7.64], [0.659, 3.491, 11.494], [9.049, 10.281, 10.896], [1.97, 3.516, 8.674], [2.773, 4.184, 9.912], [10.328, 1.296, 8.851], [8.047, 4.34, 6.471], [5.422, 2.763, 9.419], [7.188, 3.207, 7.193], [5.518, 9.542, 6.164], [4.251, 2.677, 22.369], [0.751, 1.206, 23.762], [2.591, 7.99, 18.591], [7.747, 2.676, 22.374], [5.996, 5.164, 24.139], [6.002, 7.605, 24.19], [5.861, 9.252, 20.509], [6.003, 10.413, 24.135], [9.617, 3.253, 16.803], [6.728, 9.048, 12.034], [9.526, 9.342, 20.489], [4.232, 10.627, 20.088], [2.456, 1.3, 20.203], [11.134, 5.512, 20.098], [0.748, 5.204, 22.182], [0.745, 7.928, 22.377], [0.756, 10.455, 22.178], [5.885, 5.136, 15.716], [2.504, 10.41, 24.133], [6.049, 8.041, 18.807], [4.248, 5.205, 22.184], [4.273, 5.438, 20.092], [0.749, 2.679, 22.376], [7.733, 5.524, 20.059], [2.57, 9.29, 20.513], [4.249, 7.925, 22.379], [9.497, 5.164, 24.138], [7.688, 4.144, 18.52], [7.753, 7.923, 22.371], [2.546, 2.747, 18.802], [9.384, 8.148, 18.79], [6.003, 6.574, 20.326], [2.503, 2.352, 24.186], [4.252, 1.206, 23.76], [6.055, 2.748, 18.858], [9.495, 7.608, 24.197], [6.014, 2.219, 14.16], [9.445, 6.67, 20.41], [9.497, 4.106, 20.479], [4.255, 10.45, 22.179], [7.749, 6.458, 23.766], [9.497, 3.794, 22.664], [4.262, 4.1, 18.538], [7.918, 1.608, 18.552], [4.425, 6.748, 18.417], [11.129, 1.465, 18.331], [7.748, 1.208, 23.765], [9.499, 9.044, 22.662], [3.777, 0.715, 15.579], [2.497, 5.16, 24.138], [9.503, 10.417, 24.13], [9.621, 1.36, 20.363], [9.534, 2.82, 18.873], [2.498, 9.041, 22.662], [0.829, 9.117, 18.614], [6.05, 1.291, 20.28], [2.697, 2.97, 16.706], [5.997, 2.357, 24.192], [5.998, 3.796, 22.664], [6.002, 9.042, 22.663], [2.493, 7.602, 24.192], [7.75, 10.454, 22.181], [0.744, 6.456, 23.767], [7.843, 10.788, 20.137], [2.581, 4.026, 20.509], [2.5, 3.794, 22.662], [4.246, 6.456, 23.769], [5.97, 4.058, 20.513], [9.497, 2.356, 24.191], [7.75, 5.201, 22.183], [0.785, 10.617, 20.033], [1.248, 1.257, 15.23], [7.569, 3.958, 15.876], [5.49, 10.656, 16.614], [5.34, 3.622, 12.712], [10.594, 8.576, 12.074], [8.608, 6.954, 13.195], [2.108, 5.078, 15.063], [3.605, 4.908, 12.87], [6.19, 2.404, 16.831], [4.314, 1.518, 18.522], [3.908, 5.305, 16.604], [2.405, 6.557, 20.004], [0.875, 4.101, 18.604], [8.267, 8.16, 15.158], [9.934, 7.216, 10.518], [4.209, 9.353, 18.434], [9.962, 0.834, 16.184], [6.128, 8.62, 16.718], [9.683, 9.251, 13.964], [10.901, 5.307, 16.568], [7.674, 9.424, 18.72], [7.734, 6.907, 18.496], [2.261, 6.852, 16.996], [10.601, 6.523, 18.306]]}, "run_times": ["melt and quench of 2 cells with the learned potential PET-MAD, 64 runs (167 atoms): 2,068 to 5,262 s each on 4 vCPUs (AMD EPYC, Intel Xeon).", "r²SCAN relaxation in VASP, 128 runs (167 atoms): 1,281 to 13,931 s each on 16 vCPUs (AMD EPYC, Intel Xeon).", "HSE06 single point in VASP, 4 runs (167 atoms): 1,666 to 3,541 s each on 16 vCPUs (AMD EPYC, Intel Xeon)."]}